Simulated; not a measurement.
{"subject": "A step of wet etching: the Si–O bond of Si(OH)F₂–OSiH₃, attacked in water by OH⁻, with no further water molecules", "context": "The cluster is a free molecule that stands for one site of SiO₂, with no lattice to hold it. The etchant is met in TMAH, KOH and ammonia baths. Clusters and etchants are crossed systematically, so this needn't be a workable etch, and one step's rate isn't a film's etch rate.", "cluster_smiles": "O[Si:1](F)(F)[O:2][SiH3]", "etchant_smiles": "[OH-:3]", "numbered_atoms": "1 is the centre, 2 leaves it, and 3 or an atom like it attacks. Protons on N, O, S and halogens are free to move, so the names are of the starting forms.", "total_charge": -1, "method": {"search": "A learned potential (OrbMol-v2), with a correction for the solvent that we fitted to DFT, searched at random for the complexes, intermediates and saddles, with protons passing directly or by way of the other molecules. It kept only paths on which the named etchant breaks the named bond, though a water may bind the centre too, and which leave the cluster's other bonds whole. So an attack by another of the molecules, on another bond or on a capping group may be faster. Most of that search ran on a quicker network that we taught to copy the potential, which then refined the lowest. All structures are closed shells, so no path by way of radicals, or of the solid's own electrons and holes, was searched.", "structures_and_vibrations": "B3LYP-D4 in PySCF, in a C-PCM continuum of water with SMD's radii (but at least 2 Å for metals), then converged the lowest candidates, followed each saddle downhill to both its ends by relaxations in short steps, and gave the vibrations, by differences of its forces. Its basis is def2-SVP on H to F, and def2-TZVP on heavier atoms without the main groups' f functions, with diffuse functions on N, chalcogens and halogens. Every structure, vibration and energy here is from DFT or beyond. ", "energies": "Final energies are single points by PySCF, in the def2-TZVPD basis with density fitting, in SMD's continuum of water at 25 °C, with SMD18's radii for Br and I and at least 2 Å for each metal. Elements past Kr have def2's scalar-relativistic core potentials, and there is no other relativity, no spin–orbit coupling and no counterpoise correction. The second continuum is C-PCM, with 1.2 times the van der Waals radii (1.32 Å for H, and at least 2.4 Å for metals) and no surface tensions. The values in a vacuum are on the same structures. There most ions with two or more negative charges don't bind their last electrons, which only the basis holds in. CCSD(T) is a composite estimate of its basis limit in a vacuum, with ωB97M-V's solvation energy added: Hartree–Fock in quadruple zeta, MP2's correlation extrapolated from triple and quadruple zeta (both by PySCF), and Psi4's DLPNO-CCSD(T) less its local MP2 in triple zeta, with its normal cut-offs, but for a tight one on pairs and looser ones on triples. The bases are jun-cc-pV(n+d)Z for H, B to F and Al to Cl, cc-pwCVnZ for the d block, and aug-cc-pwCVnZ less its highest diffuse shell for the heavier p block, with core potentials from Cu on. The d block's outer cores and the heavier p block's d shells are correlated, and other cores are frozen. On 14 small reactions of ours, the local approximation was 0.014 eV (0.6% of their mean size) from canonical CCSD(T) on average, and at most 0.04 eV (3%), and bound every complex a little too weakly.", "charges_and_bond_orders": "Charges, Wiberg's bond orders (both in intrinsic atomic orbitals) and frontier levels are ωB97M-V's in SMD. Atoms are numbered by their lines in that point's own structure, and angles are in degrees.", "free_energies": "A free energy adds to each method's energy the zero-point and thermal terms of a rigid rotor and harmonic oscillator, with Grimme's free-rotor entropy for soft modes, at 1 mol/L. Each state is the lowest arrangement that was found for it, with no symmetry number or entropy of conformers, so values are for one bond. Changes of conformer and of hydrogen bonds, the moves of protons away from an intermediate's centre or within the reactants' and products' complexes, and a metal's uptake of water are all taken to be fast.", "barriers_and_rates": "The barrier is the largest rise in free energy along the path, from the separate reactants, their complex, or any intermediate that is reached before that rise's top. B3LYP-D4, with estimated thermal terms, judges which minima off the path are so reached. But where such a minimum seemed deep enough to raise the barrier, and its way in lay within about 30 kJ/mol of that top, ωB97M-V at 25 °C settles it for all methods. Every method's barrier is along the path that is lowest by ωB97M-V, which needn't be its own lowest. Rates are Eyring's, with no tunnelling or recrossing. The continuum is that of pure water at 25 °C at every temperature, which is a rough stand-in for a hot or concentrated bath, and its own entropy is counted in the energy. Bringing molecules together costs a gas's entropy here, so a barrier from the separate reactants probably grows too fast with temperature, by roughly 15 kJ/mol in 100 K, and these rates give no reliable activation energy."}, "known_errors": "These calculations missed their check against measurements, in every method. On 31 measured rates of molecules in water, ωB97M-V's barriers are 13 kJ/mol (17%) off on average, which is over a hundredfold in rate. It orders 49 of 53 clearly different pairs of molecules' rates rightly, but its differences are about as far off as the measured ones are large. Against 19 etch rates of Si, Ge and their compounds, each taken as one site's barrier, it's 27 kJ/mol (30%) off, and orders only 16 of 21 clear pairs rightly, so it doesn't predict selectivities. Its 22 activation energies are 30 kJ/mol (51%) too low on average. No molecule tested an oxidation, fluoride's attack on Si, or any bond of Si or Ge but Si–O, and nothing tested HfO₂, ZrO₂, a low-k film or any III–V compound but AlN. For Si–O bonds, ωB97M-V's barriers are 13 kJ/mol (19%) too high on average for four methylsiloxanes with H₃O⁺ and OH⁻, but 30 (30%) too low against six etch rates of silica. The continuum alone hydrates a small ion too weakly, so with few waters the separate reactants lie too high, by tens of kJ/mol where there are none, and the levels above them are too low. The barrier can still be much higher, with so little water to carry a proton or hydrate the group that leaves. Water's own path also runs in such a bath, so a barrier above water's doesn't mean that this etchant slows the step. In our own tests, three new searches in place of the one, with an earlier and less thorough way of following them up, moved 102 barriers by 4 kJ/mol (6%) on average, 13 of them by over 10, and by at most 26. Converging and vibrating the structures again in a triple-zeta basis on every atom moved 21 smaller cases' barriers by 1.2 kJ/mol (1.4%) on average, and by at most 4. The forces leave out the grid's response. Adding it, on a finer grid, moved 34 structures' free energies by 0.3 kJ/mol on average (0.4% of a typical barrier), and by at most 3.", "separate_reactants": {"about": "The zero of every level is the cluster alone at 1 mol/L, and the etchant together with its waters at 1 mol/L, each in the continuum.", "cluster": {"centre": "Si2", "centre's_charge": 2.09, "centre's_neighbours": [{"atoms": "Si2–O5", "group": "O(Si), which leaves", "length_ang": 1.585, "bond_order": 0.78, "charge": -1.02, "hydrogen_bonds_accepted": 0}, {"atoms": "Si2–O1", "group": "OH", "length_ang": 1.609, "bond_order": 0.79, "charge": -0.91, "hydrogen_bonds_accepted": 0, "angle_from_the_leaving_atom": 111}, {"atoms": "Si2–F3", "group": "F", "length_ang": 1.598, "bond_order": 0.64, "charge": -0.58, "hydrogen_bonds_accepted": 0, "angle_from_the_leaving_atom": 110}, {"atoms": "Si2–F4", "group": "F", "length_ang": 1.598, "bond_order": 0.64, "charge": -0.58, "hydrogen_bonds_accepted": 0, "angle_from_the_leaving_atom": 110}], "highest_filled_eV": -11.554, "lowest_empty_eV": 0.622, "imaginary_modes_counted_as_real_per_cm": ["61i"]}, "etchant_with_its_waters": {"molecules": "OH⁻", "highest_filled_eV": -9.125}}, "mechanism": "associative: the centre takes a new group, and the bond breaks afterwards", "lowest_path_found": [{"point": "the reactants' complex", "molecules": "Si₂H₃O₂F₂⁻ + H₂O", "free_energy_at_25_C_kJ_per_mol": {"ωB97M-V": -84.3, "PBE0-D3(BJ)": -87.9, "r²SCAN-D4": -90.7, "LC-ωPBE-D3(BJ)": -83.0, "CCSD(T)": -83.6, "ωB97M-V in C-PCM": -107.3}, "energy_without_thermal_terms_by_ωB97M-V_kJ_per_mol": -119.8, "centre": "Si2", "centre's_charge": 1.97, "centre's_neighbours": [{"atoms": "Si2–O5", "group": "O(Si), which leaves", "length_ang": 1.63, "bond_order": 0.69, "charge": -1.03, "hydrogen_bonds_accepted": 0}, {"atoms": "Si2–O1", "group": "O", "length_ang": 1.556, "bond_order": 1.1, "charge": -1.14, "hydrogen_bonds_accepted": 1, "angle_from_the_leaving_atom": 118}, {"atoms": "Si2–F3", "group": "F", "length_ang": 1.625, "bond_order": 0.59, "charge": -0.6, "hydrogen_bonds_accepted": 0, "angle_from_the_leaving_atom": 104}, {"atoms": "Si2–F4", "group": "F", "length_ang": 1.625, "bond_order": 0.59, "charge": -0.6, "hydrogen_bonds_accepted": 0, "angle_from_the_leaving_atom": 105}], "imaginary_modes_counted_as_real_per_cm": ["16i"]}, {"point": "saddle 1", "what": "Between the two ends of its descents, Si2–O7 forms and H8 moves from O7 to O1.", "unstable_mode_per_cm": "258i", "that_mode_mostly_changes": ["O7–H8", "Si2–O7"], "free_energy_at_25_C_kJ_per_mol": {"ωB97M-V": -14.0, "PBE0-D3(BJ)": -13.4, "r²SCAN-D4": -20.8, "LC-ωPBE-D3(BJ)": -8.4, "CCSD(T)": -7.7, "ωB97M-V in C-PCM": -40.4}, "energy_without_thermal_terms_by_ωB97M-V_kJ_per_mol": -54.1, "centre": "Si2", "centre's_charge": 2.02, "centre's_neighbours": [{"atoms": "Si2–O5", "group": "O(Si), which leaves", "length_ang": 1.617, "bond_order": 0.74, "charge": -1.02, "hydrogen_bonds_accepted": 0}, {"atoms": "Si2–O1", "group": "OH", "length_ang": 1.62, "bond_order": 0.8, "charge": -0.97, "hydrogen_bonds_accepted": 0, "angle_from_the_leaving_atom": 121}, {"atoms": "Si2–F3", "group": "F", "length_ang": 1.623, "bond_order": 0.6, "charge": -0.6, "hydrogen_bonds_accepted": 0, "angle_from_the_leaving_atom": 102}, {"atoms": "Si2–F4", "group": "F", "length_ang": 1.612, "bond_order": 0.62, "charge": -0.59, "hydrogen_bonds_accepted": 0, "angle_from_the_leaving_atom": 111}, {"atoms": "Si2–O7", "group": "OH", "length_ang": 2.508, "bond_order": 0.15, "charge": -1.05, "hydrogen_bonds_accepted": 1, "angle_from_the_leaving_atom": 83}], "other_changing_bonds": [{"atoms": "O1–H8", "length_ang": 1.034, "bond_order": 0.63}, {"atoms": "O7–H8", "length_ang": 1.559, "bond_order": 0.19}]}, {"point": "intermediate 1", "what": "an adduct", "molecules": "Si₂H₅O₃F₂⁻", "free_energy_at_25_C_kJ_per_mol": {"ωB97M-V": -112.6, "PBE0-D3(BJ)": -108.9, "r²SCAN-D4": -115.9, "LC-ωPBE-D3(BJ)": -111.0, "CCSD(T)": -107.1, "ωB97M-V in C-PCM": -139.4}, "energy_without_thermal_terms_by_ωB97M-V_kJ_per_mol": -161.7, "centre": "Si2", "centre's_charge": 1.95, "centre's_neighbours": [{"atoms": "Si2–O5", "group": "O(Si), which leaves", "length_ang": 1.674, "bond_order": 0.65, "charge": -1.03, "hydrogen_bonds_accepted": 0}, {"atoms": "Si2–O1", "group": "OH", "length_ang": 1.679, "bond_order": 0.7, "charge": -0.93, "hydrogen_bonds_accepted": 0, "angle_from_the_leaving_atom": 119}, {"atoms": "Si2–F3", "group": "F", "length_ang": 1.735, "bond_order": 0.47, "charge": -0.67, "hydrogen_bonds_accepted": 0, "angle_from_the_leaving_atom": 90}, {"atoms": "Si2–F4", "group": "F", "length_ang": 1.718, "bond_order": 0.47, "charge": -0.66, "hydrogen_bonds_accepted": 0, "angle_from_the_leaving_atom": 91}, {"atoms": "Si2–O7", "group": "OH", "length_ang": 1.679, "bond_order": 0.7, "charge": -0.93, "hydrogen_bonds_accepted": 0, "angle_from_the_leaving_atom": 119}]}, {"point": "saddle 2", "what": "Between the two ends of its descents, Si2–O5 breaks.", "unstable_mode_per_cm": "138i", "that_mode_mostly_changes": ["Si2–O5"], "free_energy_at_25_C_kJ_per_mol": {"ωB97M-V": -43.3, "PBE0-D3(BJ)": -44.8, "r²SCAN-D4": -52.7, "LC-ωPBE-D3(BJ)": -37.5, "CCSD(T)": -39.8, "ωB97M-V in C-PCM": -73.0}, "energy_without_thermal_terms_by_ωB97M-V_kJ_per_mol": -85.2, "centre": "Si2", "centre's_charge": 2.04, "centre's_neighbours": [{"atoms": "Si2–O5", "group": "O(Si), which leaves", "length_ang": 2.563, "bond_order": 0.12, "charge": -1.13, "hydrogen_bonds_accepted": 0}, {"atoms": "Si2–O1", "group": "OH", "length_ang": 1.624, "bond_order": 0.77, "charge": -0.93, "hydrogen_bonds_accepted": 0, "angle_from_the_leaving_atom": 72}, {"atoms": "Si2–F3", "group": "F", "length_ang": 1.608, "bond_order": 0.62, "charge": -0.58, "hydrogen_bonds_accepted": 0, "angle_from_the_leaving_atom": 87}, {"atoms": "Si2–F4", "group": "F", "length_ang": 1.611, "bond_order": 0.61, "charge": -0.59, "hydrogen_bonds_accepted": 0, "angle_from_the_leaving_atom": 171}, {"atoms": "Si2–O7", "group": "OH", "length_ang": 1.624, "bond_order": 0.77, "charge": -0.93, "hydrogen_bonds_accepted": 0, "angle_from_the_leaving_atom": 73}]}, {"point": "the products' complex", "molecules": "SiHO₂F₂⁻ + SiH₄O", "free_energy_at_25_C_kJ_per_mol": {"ωB97M-V": -74.6, "PBE0-D3(BJ)": -79.6, "r²SCAN-D4": -83.5, "LC-ωPBE-D3(BJ)": -73.1, "CCSD(T)": -72.1, "ωB97M-V in C-PCM": -99.7}, "energy_without_thermal_terms_by_ωB97M-V_kJ_per_mol": -110.5, "centre": "Si2", "centre's_charge": 1.99, "centre's_neighbours": [{"atoms": "Si2–O5", "group": "OH(Si), which leaves", "length_ang": 3.664, "bond_order": 0, "charge": -0.97, "hydrogen_bonds_accepted": 0}, {"atoms": "Si2–O1", "group": "OH", "length_ang": 1.639, "bond_order": 0.72, "charge": -0.93, "hydrogen_bonds_accepted": 0}, {"atoms": "Si2–F3", "group": "F", "length_ang": 1.625, "bond_order": 0.59, "charge": -0.6, "hydrogen_bonds_accepted": 0}, {"atoms": "Si2–F4", "group": "F", "length_ang": 1.625, "bond_order": 0.59, "charge": -0.6, "hydrogen_bonds_accepted": 0}, {"atoms": "Si2–O7", "group": "O", "length_ang": 1.556, "bond_order": 1.07, "charge": -1.13, "hydrogen_bonds_accepted": 1}], "imaginary_modes_counted_as_real_per_cm": ["24i"]}], "barrier": {"at_25_C_kJ_per_mol": {"ωB97M-V": 70.3, "PBE0-D3(BJ)": 74.5, "r²SCAN-D4": 69.9, "LC-ωPBE-D3(BJ)": 74.6, "CCSD(T)": 76.0, "ωB97M-V in C-PCM": 66.9}, "range_over_the_methods_kJ_per_mol": 9.1, "that_range_as_percent_of_ωB97M-V's_barrier": 13, "by_ωB97M-V_it_runs": "from the reactants' complex to saddle 1", "its_parts_by_ωB97M-V_kJ_per_mol": {"energy_in_a_vacuum": 46.0, "the_continuum": 19.7, "zero_point_energy": -2.9, "thermal_enthalpy": -4.3, "minus_T_times_entropy": 11.8}, "the_same_rise_by_the_structures'_B3LYP-D4_kJ_per_mol": 82.4}, "rates": [{"celsius": 25, "barrier_by_ωB97M-V_kJ_per_mol": 70.3, "log10_of_the_rate_per_second_with_1_mol_per_L_of_etchant": {"ωB97M-V": 0.5, "PBE0-D3(BJ)": -0.3, "r²SCAN-D4": 0.6, "LC-ωPBE-D3(BJ)": -0.3, "CCSD(T)": -0.5, "ωB97M-V in C-PCM": 1.1}, "log10_of_the_dilute_rate_constant_from_the_separate_reactants_by_ωB97M-V_L_per_mol_s": "so high that the reactants' meeting would limit it"}, {"celsius": 80, "barrier_by_ωB97M-V_kJ_per_mol": 71.9, "log10_of_the_rate_per_second_with_1_mol_per_L_of_etchant": {"ωB97M-V": 2.2, "PBE0-D3(BJ)": 1.6, "r²SCAN-D4": 2.3, "LC-ωPBE-D3(BJ)": 1.6, "CCSD(T)": 1.4, "ωB97M-V in C-PCM": 2.7}}], "net_reaction": {"about": "That bond's reaction with the neutral reagent, between separate molecules in the continuum with no explicit water, each at 1 mol/L but for water, which is pure. Against eight measured equilibria, ωB97M-V's net reactions are 28 kJ/mol (109%) too favourable for the four in which HF replaces a borate's OH, and 6 (47%) off on average for the rest.", "smiles": "O + O[Si](F)(F)O[SiH3] >> O[SiH3] + O[Si](O)(F)F", "free_energy_at_25_C_kJ_per_mol": {"ωB97M-V": 1.2, "PBE0-D3(BJ)": 1.5, "r²SCAN-D4": 0.1, "LC-ωPBE-D3(BJ)": 3.1, "CCSD(T)": 3.9, "ωB97M-V in C-PCM": 1.9}, "energy_without_thermal_terms_by_ωB97M-V_kJ_per_mol": 16.8}, "starts_in_the_search": 14162, "series": ["Si–OSiH₃, with OH or F on the centre, in which what changes is the number of F groups on the centre", "Si(OH)F₂–OSiH₃ with each etchant"], "structures_ang": {"the separate cluster": ["O -1.799 0.250 1.042", "Si -0.204 0.268 1.256", "F 0.288 1.692 1.790", "F 0.234 -0.749 2.408", "O 0.548 -0.094 -0.092", "Si 0.784 -0.392 -1.704", "H -2.414 0.453 1.764", "H -0.520 -0.711 -2.328", "H 1.712 -1.537 -1.819", "H 1.371 0.819 -2.318"], "the reactants' complex": ["O -1.625 0.810 0.792", "Si -0.541 0.070 1.628", "F -1.097 -1.226 2.435", "F 0.056 0.954 2.853", "O 0.776 -0.484 0.843", "Si 1.572 -0.548 -0.597", "O -1.781 0.469 -1.834", "H -1.709 0.611 -0.845", "H 1.476 0.755 -1.299", "H 2.993 -0.856 -0.312", "H 0.995 -1.615 -1.448", "H -1.116 1.060 -2.217"], "saddle 1": ["O 1.537 0.961 1.322", "Si 0.334 -0.122 1.350", "F 0.786 -1.136 2.535", "F -1.058 0.413 1.961", "O 0.085 -1.135 0.115", "Si -0.394 -1.049 -1.474", "O -0.054 1.617 -0.415", "H 1.146 1.563 0.578", "H 0.616 -0.386 -2.325", "H -1.733 -0.442 -1.624", "H -0.486 -2.471 -1.898", "H -0.780 2.186 -0.125"], "intermediate 1": ["O 0.960 1.860 0.812", "Si 0.546 0.685 -0.314", "F -0.354 1.852 -1.229", "F 1.471 -0.448 0.588", "O -0.852 -0.205 -0.075", "Si -1.176 -1.594 0.738", "O 1.505 0.348 -1.650", "H 0.578 2.724 0.606", "H -0.882 -1.469 2.188", "H -0.422 -2.750 0.190", "H -2.627 -1.864 0.576", "H 1.252 0.861 -2.430"], "saddle 2": ["O -0.121 2.113 -0.316", "Si 0.836 1.303 0.715", "F -0.005 0.516 1.838", "F 1.533 2.466 1.585", "O -0.095 -0.392 -0.967", "Si -1.088 -1.576 -0.532", "O 2.092 0.431 0.167", "H -0.472 1.408 -0.916", "H -2.375 -1.087 0.062", "H -0.498 -2.500 0.492", "H -1.488 -2.457 -1.678", "H 1.680 -0.224 -0.449"], "the products' complex": ["O -0.147 -1.257 1.164", "Si 1.424 -1.178 0.706", "F 1.949 -2.711 0.577", "F 2.264 -0.687 2.008", "O -0.144 1.049 -1.745", "Si -1.480 1.482 -0.896", "O 1.669 -0.317 -0.567", "H -0.382 -1.773 1.951", "H -2.173 2.543 -1.667", "H -1.130 2.011 0.450", "H -2.424 0.347 -0.710", "H 0.573 0.492 -1.272"]}, "run_times": ["search by a learned potential (OrbMol-v2) plus a model of solvation (12 atoms): 865 s on 16 vCPUs (Intel Xeon).", "convergence of saddles, with the descents to their ends, by B3LYP-D4 in C-PCM water, in PySCF, 2 runs (12 atoms): 228 to 243 s each on 4 vCPUs (AMD EPYC).", "relaxation of the lowest candidates by B3LYP-D4 in C-PCM water, in PySCF, 8 runs (2 to 12 atoms): 13 to 294 s each on 4 vCPUs (AMD EPYC).", "vibrations by B3LYP-D4 in C-PCM water, in PySCF, 10 runs (2 to 12 atoms): 4 to 345 s each on 4 vCPUs (AMD EPYC, Intel Xeon).", "search by a learned potential (OrbMol-v2) plus a model of solvation, 5 runs (2 to 10 atoms): 10 to 237 s each on 4 vCPUs (AMD EPYC, Intel Xeon).", "def2-TZVPD single points in PySCF, in four functionals in SMD water, and in ωB97M-V also in C-PCM and a vacuum, 10 runs (2 to 12 atoms): 11 to 206 s each on 4 vCPUs (AMD EPYC, Intel Xeon)."]}